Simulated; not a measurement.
{"formula": "Ca2Ir4GeAs3", "space_group": "P-4m2", "property": "orbital make-up of the electronic states", "method": {"name": "r²SCAN, with Löwdin's projections of the states", "program": "our DFT code", "known_error": "In our tests on 61 crystals, our DFT code and VASP agreed within 0.05 eV on a centre and 1 point on a share nine times in ten, but another choice of orbitals often changes a share by 10 to 60% of itself, and typically moves a centre by 0.1 eV, or by 0.3 for an early metal's d and 0.7 for a metal's p."}, "notes": ["Our DFT code projects the states on free atoms' orbitals, made orthogonal by Löwdin's method, and our own script averages over energy, so counts and shares are approximate.", "A shell's centre is the mean energy of the middle 80% of its filled states, over all its element's atoms, and its marks are the means around their 10% and 90% points. Its count includes its share of the bonds, so a formally empty shell has one too.", "Energies are from the Fermi level, and states are counted down to −12 eV, or −17 for Ge 4s, Ge 4p, As 4s and As 4p. A shell may have gaps between its marks, so its centre is a mean and needn't be a level. Weight in a distant band can pull a mark far out, and the centre too.", "Densities of states are of both spins, and are converged to about 5%, except beside narrow peaks and in dips. Those at the Fermi level are averaged over about 0.1 eV, so beside a steep edge they take in its tail.", "The rest of the states lies in shells that aren't named, such as most elements' outer s, or in no orbital, as between the atoms. Most metals' empty p shells aren't projected on, so their neighbours' counts and shares take in part of that weight.", "The empty d shell of Ca is projected on for the shares, and not for the counts.", "The d shell of Ca is wide enough to take in part of the neighbours' states, so its weight at the Fermi level can be too high.", "These states are calculated without spin–orbit coupling, which would split Ir 5d."], "values": {"filled_shells": {"Ir 5d": {"electrons_per_atom": 8.1, "centre_eV": -3.28, "lower_mark_eV": -5.8, "upper_mark_eV": -1.3}, "Ge 4s": {"electrons_per_atom": 1.5, "centre_eV": -9.5, "lower_mark_eV": -11.6, "upper_mark_eV": -3.7}, "Ge 4p": {"electrons_per_atom": 2.9, "centre_eV": -4.18, "lower_mark_eV": -8.3, "upper_mark_eV": -0.7}, "As 4s": {"electrons_per_atom": 1.6, "centre_eV": -12.56, "lower_mark_eV": -13.5, "upper_mark_eV": -6.4}, "As 4p": {"electrons_per_atom": 3.6, "centre_eV": -5.07, "lower_mark_eV": -7.1, "upper_mark_eV": -1.2}}, "states_at_the_fermi_level_per_eV_per_atom": 0.31, "mean_states_per_eV_per_atom_in_ranges_from_the_fermi_level": {"−1.5 to 0 eV": 0.47, "−0.3 to 0 eV": 0.42, "0 to 0.3 eV": 0.35, "0 to 1.5 eV": 0.43}, "shares_at_the_fermi_level_percent": {"Ir 5d": 42, "As 4p": 20, "Ca 3d": 15, "Ge 4p": 11, "As 4s": 2, "Ge 4s": 1, "the rest": 9}, "states_at_the_fermi_level_per_eV_per_atom_of_its_element": {"Ca 3d": 0.23, "Ir 5d": 0.32, "Ge 4s": 0.031, "Ge 4p": 0.33, "As 4s": 0.025, "As 4p": 0.21}}, "structure": {"cell": {"a": 4.192, "c": 10.175}, "sites": [["Ca", "2g", 0, 0.5, 0.2541], ["Ir", "1a", 0, 0, 0], ["Ir", "1b", 0.5, 0.5, 0], ["Ir", "2g", 0, 0.5, 0.6264], ["Ge", "1c", 0.5, 0.5, 0.5], ["As", "1d", 0, 0, 0.5], ["As", "2g", 0, 0.5, 0.8634]], "relaxed_in": "r²SCAN", "starting_structure": "a calculated one from the Alexandria database"}, "ground_state": {"method": "r²SCAN", "program": "our DFT code", "energy_above_hull_meV_per_atom": 62, "magnetic_order": "none"}, "notes_on_the_results": {"notes": ["Within 1.5 eV of the Fermi level the density of states, per eV and atom and averaged over about 0.1 eV, is highest (0.73) at +0.70 eV. It stays above half of that from +0.18 to +1.03 eV. Within 1.5 eV of the Fermi level it is lowest (0.22) at +1.40 eV."]}, "run_times": {"this_property": ["Our DFT code, r²SCAN single point with density of states, 2 runs (10 atoms, 324 k-points, 1,792-point k-mesh for the density of states): 23 to 34 s each on 16 vCPUs (AMD EPYC).", "Of these, the runs added for the analysis of the shells (methods run: r²SCAN) used 6.1 vCPU-minutes.", "Of these, the runs added for the analysis of the Fermi level (methods run: r²SCAN) used 9.1 vCPU-minutes.", "A calculation may also rest on runs that weren't added for it."]}}